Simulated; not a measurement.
{"material": "amorphous Dy₀.₈Hf₀.₂O₁.₆ on monolayer WSe₂", "family": "amorphous insulators on monolayer channels", "design": {"channel": "WSe2", "host": "Dy", "guest": "Hf", "share": 0.2, "nitrogen": 0}, "what": "one periodic stack of amorphous Dy₀.₈Hf₀.₂O₁.₆ and monolayer WSe₂, with two interfaces", "formula": "Dy36Hf9W12H8O76Se24", "method": "A stack is periodic, with one perfect trigonal prismatic sheet of 12 formula units between the two faces of a film of the insulator. The film was melted and quenched alone by the learned potential PET-MAD, with every mass set to 25 u, and four hydrogens on each face, which extra anions balance (two H₂O in an oxide). Restraints kept it within 21 Å, the anions apart, and each hydrogen on an anion near its face. That potential, with D3's dispersion, laid the sheet on the film and set the stack's height. Then r²SCAN+rVV10 relaxed its atoms for up to about eight steps at Γ, and r²SCAN at one other k-point lined up the sheet and the film's middle by the potentials at their atoms. The insulator's edges are medians over 3 cells of the glass alone, which PET-MAD quenched and r²SCAN relaxed. They are from PBE0 with 1/ε∞ of exact exchange, in one snapshot of PET-MAD's zero-point and 300 K vibrations. The sheet is cut from the 2H crystal, as r²SCAN+rVV10 relaxes that. Its edges are the free sheet's in HSE06, each moved as spin–orbit coupling moves r²SCAN's. The code is our DFT code, but for the crystal, the spin–orbit shifts and the glass's ε∞, which are VASP's. VASP is version 6.6.1, in our patched build r9 for the channel, and its unpatched build for the permittivity. Stacks and cells of the glass are tested by their structures, with limits of our own, and those that fail are left out of the means. A stack fails if its film flew apart in the melt, if its film is polarised, if it holds a molecule of N₂, or if it partly crystallised. A cell of the glass fails for either of the last two reasons, and also counts as partly crystallised if neighbouring cations' bond-order vectors q₆ overlap by over 0.5 on average. One with a bond between two anions is also run in r²SCAN on 2×2×2 k-points, and fails unless it has a gap of at least 0.5 eV there. Any that fail several tests are counted under only one. The method's own check against measurements was made without these tests. A film counts as polarised if its ions' formal charges, such as −2 for O, add up to a dipole of over 15 e Å, or if its potential varies by over 1 eV with depth. That potential is r²SCAN's at the atoms, less the bulk glass's, averaged over each of six layers 3 Å deep, and without the part that the two surfaces share in the median of this design's films.", "check_against_measurements": {"summary": "This method failed its check, against 20 barriers for holes by photoemission on MoS₂ and WS₂ of one or more layers. A change of insulator was 1.31 eV off (root mean square), where 0.5 was allowed and predicting no change gives 1.28. The values were 1.0 eV off, and the worst, one each of TiO₂ and ZnO, 2.5 eV. Three changes of channel on silica were 0.95 eV off, against 0.57. Six conduction edges by internal photoemission were from 0.4 eV too low to 1.4 eV too high. These figures are from before hydrogen was tethered to the anions in the melt. The channel's gap, which the barrier for electrons subtracts, is unchecked, as are the density, the permittivity and the bonds.", "properties": {}}, "known_limit": "Where our DFT code holds a lanthanide's 4f shell in the core, it uses pslibrary's PAW files with an added f projector. That projector was set by agreement with VASP, so a repeat in VASP isn't wholly independent.", "caveats": ["A stack has a gap if r²SCAN gives it over 0.3 eV at its one k-point. The others are averaged in, and the mean is unsound if they are the majority.", "The learned potential treated Dy as Y. DFT has Dy with its 4f shell in the core, so the edges leave out any 4f levels.", "By our own rule, a cell is partly crystallised if its cations' strongest Bragg peak is over half a perfect crystal's. Glassy ones have 0.15 to 0.4 of it, and some lie between.", "The hybrid's gaps of these glasses can miss those of real films by about 2 eV either way. Silica's is 9.9 eV against a measured 8.9 (Afanas'ev and Stesmans, 2000).", "The quick quench leaves defects in some films, such as molecules of water, or silicon with under four anions."], "caution": "Some of these results are doubtful; see the notes after them.", "this_stack": {"electron_barrier_ev": 2.815, "hole_barrier_ev": 1.245, "r2scan_gap_at_one_k_point_ev": 1.946}, "mean_of_all_stacks": {"electron_barrier_ev": 2.931, "hole_barrier_ev": 1.126, "percent_with_a_gap": 100.0}, "stacks_in_the_mean": "11 of 16", "partly_crystallised": false, "strongest_bragg_peak_of_the_cations": 0.211, "closest_pair_across_without_hydrogen": {"atoms": "Se–O", "angstrom": 2.96}, "hydrogens_on_no_anion": 0, "oxygens_with_two_or_more_hydrogens": 0, "quench_ps": 14.4, "structure_from_learned_potential": {"lattice_angstrom": [[11.424, 0.0, 0.0], [-5.712, 9.894, 0.0], [0.0, 0.0, 25.688]], "sites_fractional": [["W", 0.165, 0.6594, 0.0653], ["Se", 0.8334, 0.3268, 0.0018], ["Se", 0.8331, 0.3288, 0.1308], ["W", 0.3299, 0.9913, 0.0663], ["Se", 0.9985, 0.66, 0.0005], ["Se", 0.9977, 0.6585, 0.1293], ["W", 0.1667, 0.1607, 0.0659], ["Se", 0.8315, 0.8267, 0.0014], ["Se", 0.8322, 0.8245, 0.1304], ["W", 0.3328, 0.4935, 0.0662], ["Se", 0.9987, 0.1595, 0.0016], ["Se", 0.0008, 0.1617, 0.1303], ["W", 0.4972, 0.8252, 0.0668], ["Se", 0.1663, 0.4927, 0.0011], ["Se", 0.1657, 0.4941, 0.1306], ["W", 0.4993, 0.3282, 0.066], ["Se", 0.1652, 0.9933, 0.0012], ["Se", 0.1644, 0.9933, 0.1305], ["W", 0.6643, 0.6587, 0.066], ["Se", 0.3327, 0.3272, 0.0011], ["Se", 0.3333, 0.3269, 0.1307], ["W", 0.833, 0.9932, 0.0666], ["Se", 0.4988, 0.6605, 0.0014], ["Se", 0.4985, 0.6595, 0.1315], ["W", 0.6665, 0.1618, 0.0669], ["Se", 0.3329, 0.8269, 0.001], ["Se", 0.3292, 0.8248, 0.1306], ["W", 0.8311, 0.4929, 0.0653], ["Se", 0.4966, 0.1587, 0.003], ["Se", 0.4978, 0.1601, 0.1306], ["W", 0.9987, 0.8262, 0.0656], ["Se", 0.6648, 0.493, 0.0005], ["Se", 0.6658, 0.4931, 0.1307], ["W", 0.9994, 0.3274, 0.0662], ["Se", 0.6656, 0.9936, 0.003], ["Se", 0.6651, 0.9935, 0.1309], ["O", 0.5771, 0.9619, 0.714], ["O", 0.1875, 0.8158, 0.3385], ["O", 0.4375, 0.1738, 0.2604], ["Dy", 0.3902, 0.2642, 0.4377], ["O", 0.4193, 0.3808, 0.5356], ["O", 0.478, 0.01, 0.3349], ["Dy", 0.9563, 0.5854, 0.7245], ["Dy", 0.7506, 0.9486, 0.3788], ["Dy", 0.6421, 0.5776, 0.7899], ["O", 0.4528, 0.8759, 0.8143], ["O", 0.496, 0.5572, 0.6462], ["Dy", 0.7488, 0.3636, 0.8343], ["O", 0.1875, 0.2942, 0.2386], ["O", 0.7645, 0.5948, 0.718], ["O", 0.5591, 0.9085, 0.44], ["Dy", 0.2429, 0.6958, 0.6192], ["O", 0.2852, 0.0154, 0.7423], ["Dy", 0.3363, 0.8441, 0.7426], ["Dy", 0.1446, 0.8982, 0.5074], ["Dy", 0.3439, 0.8936, 0.3991], ["O", 0.4448, 0.5004, 0.4242], ["O", 0.0052, 0.389, 0.5406], ["O", 0.8462, 0.6839, 0.3199], ["O", 0.3429, 0.1197, 0.5198], ["Hf", 0.0183, 0.1281, 0.7418], ["O", 0.5936, 0.1373, 0.5626], ["O", 0.6554, 0.214, 0.8992], ["Hf", 0.4912, 0.6978, 0.4488], ["O", 0.1789, 0.1589, 0.7832], ["O", 0.5998, 0.6977, 0.5127], ["Dy", 0.9082, 0.6185, 0.5897], ["O", 0.7951, 0.1909, 0.6561], ["O", 0.5787, 0.3812, 0.8253], ["O", 0.9434, 0.9122, 0.7704], ["O", 0.8456, 0.5873, 0.8235], ["O", 0.8339, 0.052, 0.5291], ["O", 0.0827, 0.3688, 0.3266], ["Dy", 0.962, 0.8638, 0.2751], ["Dy", 0.5812, 0.3175, 0.5458], ["O", 0.2581, 0.0442, 0.4176], ["O", 0.6321, 0.8278, 0.3096], ["O", 0.6907, 0.1992, 0.2428], ["Dy", 0.664, 0.9956, 0.2576], ["O", 0.1101, 0.3836, 0.4441], ["O", 0.3376, 0.6304, 0.5018], ["Hf", 0.9988, 0.2307, 0.4983], ["Dy", 0.2578, 0.4479, 0.379], ["Dy", 0.3045, 0.9533, 0.2717], ["O", 0.0986, 0.807, 0.2321], ["O", 0.3489, 0.2268, 0.6328], ["Hf", 0.7259, 0.1872, 0.7258], ["O", 0.8427, 0.3731, 0.7576], ["Dy", 0.0244, 0.1672, 0.2958], ["O", 0.1573, 0.0554, 0.2789], ["O", 0.3589, 0.684, 0.3845], ["Hf", 0.5038, 0.0389, 0.8571], ["O", 0.5789, 0.2777, 0.4618], ["O", 0.7667, 0.5711, 0.4151], ["Hf", 0.8563, 0.8075, 0.7029], ["O", 0.7887, 0.5112, 0.5134], ["O", 0.4404, 0.8612, 0.2458], ["O", 0.9135, 0.7934, 0.5472], ["O", 0.8358, 0.1022, 0.7662], ["O", 0.8699, 0.996, 0.2382], ["O", 0.1465, 0.1655, 0.4818], ["O", 0.6044, 0.1564, 0.7995], ["Dy", 0.6658, 0.0664, 0.5003], ["O", 0.7623, 0.3392, 0.3703], ["O", 0.7656, 0.8334, 0.6414], ["O", 0.2409, 0.4986, 0.6154], ["O", 0.6291, 0.7209, 0.8444], ["O", 0.7035, 0.451, 0.6104], ["O", 0.2087, 0.2308, 0.3676], ["O", 0.0739, 0.2087, 0.5741], ["Hf", 0.0803, 0.0553, 0.4103], ["O", 0.8189, 0.2511, 0.4654], ["Dy", 0.9216, 0.9727, 0.5871], ["O", 0.6725, 0.7457, 0.411], ["O", 0.0066, 0.0205, 0.678], ["Dy", 0.3054, 0.4649, 0.694], ["Dy", 0.5318, 0.0326, 0.6342], ["Dy", 0.4318, 0.5681, 0.5639], ["O", 0.6537, 0.9821, 0.8774], ["Dy", 0.926, 0.301, 0.3839], ["Dy", 0.5643, 0.4049, 0.6701], ["Dy", 0.6611, 0.904, 0.7964], ["O", 0.5701, 0.2172, 0.6988], ["O", 0.3385, 0.0536, 0.848], ["Dy", 0.627, 0.5717, 0.3558], ["Dy", 0.3386, 0.2722, 0.2914], ["O", 0.1767, 0.7715, 0.4517], ["Dy", 0.0081, 0.3414, 0.623], ["O", 0.0202, 0.5405, 0.6497], ["O", 0.9852, 0.8592, 0.4415], ["O", 0.9305, 0.1125, 0.4249], ["Hf", 0.7737, 0.4104, 0.4437], ["O", 0.0942, 0.3017, 0.7021], ["Dy", 0.1369, 0.9414, 0.8025], ["Dy", 0.4224, 0.7087, 0.3015], ["O", 0.1176, 0.7468, 0.7737], ["Dy", 0.1972, 0.0017, 0.6619], ["Dy", 0.997, 0.7027, 0.385], ["Dy", 0.5985, 0.2214, 0.3191], ["Dy", 0.1247, 0.5701, 0.4874], ["Dy", 0.7788, 0.7026, 0.4803], ["O", 0.9939, 0.7707, 0.6682], ["O", 0.4758, 0.8208, 0.605], ["Dy", 0.4117, 0.2218, 0.779], ["O", 0.9501, 0.9744, 0.347], ["O", 0.3394, 0.67, 0.7052], ["O", 0.4164, 0.5132, 0.3085], ["O", 0.5047, 0.3371, 0.3539], ["O", 0.452, 0.4184, 0.742], ["Dy", 0.563, 0.7714, 0.6706], ["Hf", 0.2544, 0.2023, 0.5607], ["O", 0.1318, 0.003, 0.5827], ["O", 0.8077, 0.1202, 0.3236], ["O", 0.3145, 0.8989, 0.6556], ["O", 0.1198, 0.7092, 0.5554], ["O", 0.9776, 0.5186, 0.4216], ["O", 0.6694, 0.7604, 0.7421], ["H", 0.902, 0.0223, 0.2029], ["H", 0.6282, 0.2038, 0.2187], ["H", 0.0718, 0.7129, 0.2339], ["H", 0.1997, 0.3838, 0.2385], ["H", 0.6474, 0.2326, 0.9352], ["H", 0.611, 0.7217, 0.8808], ["H", 0.7251, 0.0454, 0.8995], ["H", 0.9406, 0.6533, 0.825]]}, "structure_after_r2scan": {"lattice_angstrom": [[11.424, 0.0, 0.0], [-5.712, 9.894, 0.0], [0.0, 0.0, 25.688]], "sites_fractional": [["W", 0.1733, 0.6092, 0.065], ["Se", 0.8392, 0.275, 0.0001], ["Se", 0.8413, 0.2763, 0.1309], ["W", 0.3377, 0.9395, 0.066], ["Se", 0.0058, 0.6094, 0.0006], ["Se", 0.0065, 0.6085, 0.1305], ["W", 0.176, 0.1105, 0.0647], ["Se", 0.8396, 0.7759, 0.0013], ["Se", 0.8412, 0.7761, 0.1319], ["W", 0.3399, 0.4417, 0.0657], ["Se", 0.0059, 0.1082, 0.0005], ["Se", 0.0108, 0.1125, 0.1291], ["W", 0.5046, 0.775, 0.0667], ["Se", 0.174, 0.4426, 0.0001], ["Se", 0.1729, 0.443, 0.1302], ["W", 0.5056, 0.2753, 0.0655], ["Se", 0.1729, 0.9413, 0.0003], ["Se", 0.1737, 0.9446, 0.1305], ["W", 0.6737, 0.6099, 0.0667], ["Se", 0.3412, 0.2769, 0.9997], ["Se", 0.3405, 0.2756, 0.1309], ["W", 0.8404, 0.9419, 0.0664], ["Se", 0.5073, 0.6101, 0.0014], ["Se", 0.5053, 0.608, 0.1316], ["W", 0.6739, 0.1096, 0.066], ["Se", 0.3405, 0.7755, 0.0004], ["Se", 0.3368, 0.7735, 0.1315], ["W", 0.8397, 0.4413, 0.0655], ["Se", 0.5038, 0.1047, 0.0017], ["Se", 0.505, 0.1079, 0.1304], ["W", 0.0067, 0.7763, 0.0661], ["Se", 0.6735, 0.4441, 0.0013], ["Se", 0.6729, 0.441, 0.131], ["W", 0.0064, 0.2769, 0.0649], ["Se", 0.673, 0.9409, 0.002], ["Se", 0.6726, 0.9429, 0.1314], ["O", 0.5743, 0.9804, 0.7143], ["O", 0.1859, 0.8242, 0.3387], ["O", 0.4375, 0.1844, 0.259], ["Dy", 0.3885, 0.2751, 0.4383], ["O", 0.4174, 0.3915, 0.5347], ["O", 0.4719, 0.0187, 0.3345], ["Dy", 0.956, 0.6057, 0.7222], ["Dy", 0.7501, 0.9585, 0.3804], ["Dy", 0.6377, 0.5973, 0.7903], ["O", 0.4517, 0.8973, 0.8146], ["O", 0.4955, 0.5748, 0.6455], ["Dy", 0.7494, 0.3864, 0.834], ["O", 0.1855, 0.3017, 0.239], ["O", 0.7606, 0.6123, 0.7185], ["O", 0.5605, 0.9198, 0.44], ["Dy", 0.2443, 0.7122, 0.6179], ["O", 0.2857, 0.0294, 0.742], ["Dy", 0.333, 0.8584, 0.7425], ["Dy", 0.1418, 0.9109, 0.5073], ["Dy", 0.3395, 0.9034, 0.3997], ["O", 0.4437, 0.5105, 0.4245], ["O", 0.0046, 0.4035, 0.5403], ["O", 0.8435, 0.695, 0.3215], ["O", 0.3405, 0.1303, 0.5196], ["Hf", 0.0171, 0.1448, 0.7401], ["O", 0.5926, 0.152, 0.5633], ["O", 0.6383, 0.2422, 0.9013], ["Hf", 0.4899, 0.709, 0.449], ["O", 0.1814, 0.1759, 0.7789], ["O", 0.5981, 0.7086, 0.5131], ["Dy", 0.9097, 0.6334, 0.5889], ["O", 0.7919, 0.2126, 0.656], ["O", 0.5778, 0.3992, 0.8233], ["O", 0.9455, 0.9321, 0.7693], ["O", 0.8376, 0.6092, 0.8259], ["O", 0.833, 0.0643, 0.5291], ["O", 0.0806, 0.3781, 0.327], ["Dy", 0.9616, 0.8728, 0.2764], ["Dy", 0.5797, 0.3307, 0.5469], ["O", 0.2548, 0.0526, 0.4186], ["O", 0.627, 0.8379, 0.312], ["O", 0.6813, 0.2028, 0.2421], ["Dy", 0.6643, 0.0039, 0.2588], ["O", 0.1095, 0.3956, 0.4445], ["O", 0.3365, 0.6439, 0.5022], ["Hf", 0.9981, 0.2441, 0.4989], ["Dy", 0.2558, 0.4576, 0.3795], ["Dy", 0.3024, 0.9626, 0.2722], ["O", 0.094, 0.809, 0.2331], ["O", 0.3496, 0.2391, 0.6325], ["Hf", 0.7262, 0.209, 0.7262], ["O", 0.8423, 0.3957, 0.7572], ["Dy", 0.0244, 0.1765, 0.2979], ["O", 0.1591, 0.0629, 0.2802], ["O", 0.3557, 0.6943, 0.3857], ["Hf", 0.5035, 0.062, 0.8565], ["O", 0.5771, 0.291, 0.4631], ["O", 0.7644, 0.58, 0.4156], ["Hf", 0.853, 0.8251, 0.7028], ["O", 0.7895, 0.5248, 0.5139], ["O", 0.4411, 0.8717, 0.2452], ["O", 0.9149, 0.8077, 0.5467], ["O", 0.8361, 0.123, 0.7651], ["O", 0.868, 0.0, 0.24], ["O", 0.1449, 0.1757, 0.4822], ["O", 0.6089, 0.1762, 0.7994], ["Dy", 0.6635, 0.077, 0.5017], ["O", 0.7576, 0.3458, 0.3718], ["O", 0.763, 0.8491, 0.6408], ["O", 0.2407, 0.5141, 0.615], ["O", 0.6271, 0.7461, 0.8434], ["O", 0.7055, 0.4673, 0.6107], ["O", 0.2054, 0.2397, 0.3668], ["O", 0.0737, 0.2232, 0.5743], ["Hf", 0.0786, 0.0655, 0.4111], ["O", 0.8174, 0.2609, 0.4666], ["Dy", 0.9208, 0.9853, 0.5867], ["O", 0.6707, 0.7546, 0.4115], ["O", 0.0025, 0.0364, 0.6764], ["Dy", 0.3047, 0.4821, 0.6936], ["Dy", 0.5265, 0.0498, 0.6356], ["Dy", 0.4284, 0.5761, 0.5631], ["O", 0.6567, 0.0133, 0.8781], ["Dy", 0.9234, 0.3108, 0.3848], ["Dy", 0.5696, 0.4301, 0.6711], ["Dy", 0.659, 0.9283, 0.7954], ["O", 0.5662, 0.2398, 0.7024], ["O", 0.3402, 0.0784, 0.8468], ["Dy", 0.6241, 0.5811, 0.3568], ["Dy", 0.3375, 0.2811, 0.292], ["O", 0.1692, 0.7805, 0.4506], ["Dy", 0.0079, 0.3581, 0.623], ["O", 0.0225, 0.5592, 0.6486], ["O", 0.9816, 0.8694, 0.4416], ["O", 0.931, 0.1258, 0.4246], ["Hf", 0.772, 0.4206, 0.4448], ["O", 0.0931, 0.3178, 0.7004], ["Dy", 0.1391, 0.9626, 0.8023], ["Dy", 0.418, 0.7192, 0.303], ["O", 0.1146, 0.7646, 0.7724], ["Dy", 0.1934, 0.0159, 0.6626], ["Dy", 0.9943, 0.7124, 0.3862], ["Dy", 0.5963, 0.2298, 0.3196], ["Dy", 0.1239, 0.5829, 0.4871], ["Dy", 0.7768, 0.7123, 0.4807], ["O", 0.9892, 0.786, 0.6672], ["O", 0.4769, 0.8453, 0.6051], ["Dy", 0.4162, 0.2398, 0.7749], ["O", 0.9497, 0.9843, 0.3475], ["O", 0.3389, 0.6865, 0.7041], ["O", 0.4145, 0.5248, 0.3095], ["O", 0.5005, 0.3442, 0.3544], ["O", 0.4521, 0.4406, 0.742], ["Dy", 0.5614, 0.789, 0.6697], ["Hf", 0.2523, 0.2127, 0.5607], ["O", 0.1304, 0.0155, 0.583], ["O", 0.806, 0.1295, 0.3241], ["O", 0.309, 0.9117, 0.6563], ["O", 0.1209, 0.7245, 0.5542], ["O", 0.9749, 0.5269, 0.4214], ["O", 0.6693, 0.7832, 0.7416], ["H", 0.9036, 0.0267, 0.2051], ["H", 0.6061, 0.2012, 0.2239], ["H", 0.0676, 0.7162, 0.2404], ["H", 0.1969, 0.3911, 0.2404], ["H", 0.591, 0.2789, 0.9201], ["H", 0.61, 0.7501, 0.8798], ["H", 0.726, 0.072, 0.902], ["H", 0.9321, 0.6744, 0.8208]]}, "definitions": "The barrier for holes is the channel's valence edge less the insulator's, and that for electrons is the insulator's conduction edge less the channel's. By our own rule, the glass's valence edge passes over one filled level for every 20 anions, which in oxides usually puts it 0.2 to 0.7 eV under the highest, and with nitrogen can put it further. Its conduction edge passes over up to as many empty levels that are spread over fewer than ten atoms.", "notes_on_the_results": {"caveats": ["The barriers rest on the dipoles of the film's faces, which the potential and the assumed amount of hydrogen set, and the standard errors leave that out. The potential feels no long-range field, and nothing keeps a film unpolarised. So a stack's barriers are for the film's middle, between faces whose own can differ by up to 1 eV in the stacks that count. An insulator that is grown on a sheet may meet it quite differently, and its screening of the sheet's gap isn't included."]}, "run_times": ["r²SCAN and HSE06 on the channel in our DFT code, 2 runs (3 to 12 atoms): 24 to 45 s each on 16 vCPUs (AMD EPYC, Intel Xeon).", "melt, quench and vibrations of the glass with PET-MAD, 6 runs (104 atoms): 1,430 to 1,929 s each on 4 vCPUs (AMD EPYC).", "r²SCAN relaxation of the glass in our DFT code, 6 runs (104 atoms): 166 to 786 s each on 16 vCPUs (AMD EPYC, Intel Xeon).", "levels of the glass in our DFT code, once with HSE06 and twice with dielectric-dependent PBE0, 6 runs (104 atoms): 301 to 602 s each on 16 vCPUs (AMD EPYC, Intel Xeon).", "melt and quench of the film with PET-MAD, 16 runs (129 atoms): 1,291 to 2,322 s each on 4 vCPUs (AMD EPYC, Intel Xeon).", "relaxation of the sheet on the film with PET-MAD and D3, 16 runs (165 atoms): 507 to 794 s each on 4 vCPUs (AMD EPYC).", "r²SCAN+rVV10 relaxation of the stack in our DFT code, 16 runs (165 atoms): 110 to 261 s each on 16 vCPUs (AMD EPYC, Intel Xeon)."]}